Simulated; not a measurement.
{"formula": "SrCeCuSe4", "space_group": "P2_1/m", "property": "Bader charges", "method": {"name": "r²SCAN+rVV10, with Bader's analysis of the density", "program": "our DFT code", "known_error": "In our tests on over 100 crystals, our DFT code's and VASP's mean charges of an element differed by 0.01 e in the median, and by about 0.3 e at most, in perchlorates, where our DFT code's match a calculation with all the electrons."}, "notes": ["Sites are numbered by element in the order of the structure's list, and are given only where an element's atoms differ by 0.05 e or more.", "A Bader charge is not an oxidation state: in a salt it's usually smaller, and in an alloy it also counts how the atoms share the space.", "Our own script averages the atoms' charges, and gives any maximum of the density on a bond between two like atoms of a non-metal or metalloid to those atoms.", "Electrons between the atoms, as in an electride, count as an atom's unless the density has a maximum there.", "The remaining notes are on the crystal's structure and ground state.", "r²SCAN leaves the 4f electron of trivalent Ce at the Fermi level, which can make an insulator a metal. A partly filled 4f shell has several states in r²SCAN, and a calculation can end in one that is up to 0.1 eV per atom above the lowest.", "r²SCAN+rVV10 can give a metal moments that are too large, or that the real one lacks, and can choose the wrong order."], "caution": "The crystal's structure or ground state is in some doubt; see the notes after the results.", "structure": {"cell": {"a": 7.18, "b": 5.747, "c": 8.68, "beta": 107.21}, "sites": [["Sr", "2e", 0.2309, 0.25, 0.4348], ["Ce", "2e", 0.227, 0.25, 0.9354], ["Cu", "2e", 0.757, 0.25, 0.8156], ["Se", "2e", 0.9202, 0.25, 0.0953], ["Se", "2e", 0.9346, 0.25, 0.6262], ["Se", "4f", 0.4852, 0.5101, 0.7622]], "relaxed_in": "r²SCAN+rVV10", "starting_structure": "a calculated one from the Alexandria database"}, "values": {"mean_charges_e": {"Sr": 1.52, "Ce": 1.82, "Cu": 0.35, "Se": -0.92}, "charges_of_unlike_sites_e": {"Se1": -1.03, "Se2": -1.12, "Se3": -0.77}, "mean_basin_volumes_Å3": {"Sr": 18.9, "Ce": 19.7, "Cu": 13.3, "Se": 29.8}}, "ground_state": {"method": "r²SCAN+rVV10", "program": "our DFT code", "energy_above_hull_meV_per_atom": 8, "magnetic_order": "antiferromagnetic"}, "notes_on_the_results": {"notes": ["The remaining notes are on the crystal's structure and ground state.", "In its magnetic order, a distortion shifts atoms by up to 0.01 Å, which is averaged out in the structure that is given."]}, "run_times": {"this_property": ["Our DFT code, r²SCAN+rVV10 single point with Bader charges, with its SCF unconverged (28 atoms, 144 k-points, spin-polarised): 25 min on 16 vCPUs (Intel Xeon).", "Our DFT code, r²SCAN+rVV10 single point with Bader charges (28 atoms, 144 k-points, spin-polarised): 38 min on 32 vCPUs (Intel Xeon).", "Together these used 27 vCPU-hours."]}}